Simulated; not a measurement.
{"formula": "Ba2Mn2P2N", "space_group": "C2/m", "property": "magnetic moments under pressure", "method": {"name": "r²SCAN, from cells of slightly less and more volume with the shape and atoms relaxed, at 0 K", "program": "dft", "known_error": "In our tests of r²SCAN on three strongly magnetic metals, the net moment's fall with pressure was within 12% of the measured one in two of them, but three times too small in YFe₂, and in 29 crystals whose d ln m/d ln V was 1 or more, another meta-GGA found no magnetic order in half, and typically differed by a factor of two in the rest."}, "notes": ["The remaining notes are on the crystal's structure and ground state.", "r²SCAN can give a metal moments that are too large, or that the real one lacks, and can choose the wrong order."], "structure": {"cell": {"a": 11.709, "b": 3.996, "c": 7.532, "beta": 122.07}, "sites": [["Ba", "4i", 0.4461, 0, 0.6933], ["Mn", "4i", 0.1809, 0, 0.0683], ["P", "4i", 0.1953, 0, 0.7544], ["N", "2a", 0, 0, 0]], "relaxed_in": "r²SCAN", "starting_structure": "a guess, made by putting other elements into a known structure and scaling its cell"}, "values": {"log_moment_slope_with_log_volume": 0.62, "hydrostatic_bulk_modulus_GPa": 55.0}, "ground_state": {"method": "r²SCAN", "program": "dft", "energy_above_hull_meV_per_atom": 0, "magnetic_order": "antiferromagnetic"}, "notes_on_the_results": {"notes": ["With 2% less and more volume (steps of 0.02 in ln V), and the shape and atoms relaxed, in the same magnetic order, the pressure changes by +1.16 and −1.05 GPa, which is a bulk modulus of 55.0 GPa. Each 1% of volume changes a by 0.29%, b by 0.33% and c by 0.35%, and the angles too.", "The integral of the spin density's size, which is 1.15 μB per atom, changes by −1.28% when squeezed and by +1.19% when stretched, so d ln m/d ln V is 0.62."]}, "run_times": {"this_property": ["r²SCAN relaxation in a fixed cell, 7 runs (14 atoms, 405 k-points, spin-polarised): from 27 s (1 step) to 82 s (4 steps) on 16 vCPUs, summing to 5.9 min."]}}